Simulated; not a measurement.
{"formula": "Ti2NiGe2", "space_group": "C2/m", "property": "relaxed structure and formation energy", "method": {"name": "r²SCAN", "program": "dft", "known_error": "On alloys and other crystals with few anions or none in our tests, it missed measured formation enthalpies by 0.05 eV per atom and volumes by 1.5% on average. Its competing phases and elements may have used any of our builds. Put on one zero, their energies agreed within 0.13 meV per atom in nine of ten, but about one magnetic run in fifty ended in another state."}, "notes": ["A learned potential took the relaxation's first steps, and DFT finished it. No distortion of lower symmetry was looked for, except any that an order of spins or orbitals brings, so the crystal may be unstable against one.", "The hull is built from a list of measured and predicted phases of these elements, in the same method. Most of those were relaxed by a learned potential and then loosely by DFT, which in a few left the potential's cell as it was.", "In our tests the cohesive energies of 22 transition metals missed by 0.4 eV per atom on average, and a compound carries its elements' errors in proportion.", "The states at the Fermi level are averaged over about 0.1 eV.", "A label such as Ti1 counts that element's sites, in the structure's order.", "The formation energy is relative to ω-Ti (lower in r²SCAN than its usual form), ferromagnetic fcc Ni and diamond Ge.", "Our list of phases has no other structure of this formula, so none was compared."], "caution": "Some of these results are doubtful; see the notes after them.", "values": {"formation_energy_eV_per_atom": -0.63, "energy_above_hull_meV_per_atom": 84, "cohesive_energy_eV_per_atom": 4.99, "band_gap_eV": 0.0, "states_at_fermi_level_per_eV_per_atom": 0.58, "unenhanced_sommerfeld_coefficient_mJ_per_K2_per_mol_of_atoms": 1.37, "density_g_per_cm3": 6.75, "volume_Å3_per_atom": 14.75, "magnetic_order": "ferromagnetic", "kind_of_order_is_decided_in_this_method": false, "net_moment_μB_per_formula_unit": 0.14, "dimensions_of_bonding": 3, "is_polar": false, "nearest_neighbours_Å": {"Ni–Ge": 2.26, "Ti–Ge": 2.61}, "neighbours": {"Ti1": "7 Ge at 2.63 to 3.00 Å, 4 Ni (1 at 2.74, 2 at 2.75 and 1 at 3.04 Å) and 4 Ti (1 at 3.15, 1 at 3.19 and 2 at 3.37 Å)", "Ti2": "6 Ge at 2.61 to 2.84 Å, 2 Ni at 2.79 Å and 6 Ti at 3.03 to 3.38 Å", "Ni": "4 Ge (2 at 2.26, 1 at 2.32 and 1 at 2.40 Å) and 6 Ti at 2.74 to 3.04 Å", "Ge1": "3 Ni (2 at 2.26 and 1 at 2.40 Å), 1 Ge at 2.52 Å and 6 Ti at 2.71 to 3.00 Å", "Ge2": "1 Ni at 2.32 Å, 1 Ge at 2.55 Å and 7 Ti at 2.61 to 2.84 Å"}, "shortest_distances_of_other_pairs_Å": {"Ni–Ni": 3.32}, "lowest_mixture_of_other_formulas": [{"formula": "TiNiGe", "space_group": "F-43m", "share_of_atoms": 0.6, "formation_energy_eV_per_atom": -0.749, "structure_is_by_analogy": true}, {"formula": "Ti5Ge4", "space_group": "Pnma", "share_of_atoms": 0.36, "formation_energy_eV_per_atom": -0.737, "structure_is_from": "the Materials Project"}, {"formula": "Ge", "share_of_atoms": 0.04}], "energy_above_that_mixture_meV_per_atom": 84}, "structure": {"cell": {"a": 9.417, "b": 3.834, "c": 9.158, "beta": 116.83}, "sites": [["Ti", "4i", 0.0018, 0, 0.1729], ["Ti", "4i", 0.179, 0, 0.6045], ["Ni", "4i", 0.2875, 0, 0.1613], ["Ge", "4i", 0.3503, 0, 0.9344], ["Ge", "4i", 0.4613, 0, 0.6166]], "relaxed_in": "r²SCAN", "before_relaxation": {"source": "a calculated one from the Alexandria database", "space_group": "C2/m", "cell": {"a": 9.482, "b": 3.875, "c": 9.182, "beta": 116.64}, "sites": [["Ti", "4i", 0.0005, 0, 0.1725], ["Ti", "4i", 0.1779, 0, 0.6032], ["Ni", "4i", 0.2876, 0, 0.1614], ["Ge", "4i", 0.3505, 0, 0.9323], ["Ge", "4i", 0.4603, 0, 0.6167]]}}, "notes_on_the_results": {"notes": ["The magnetic order is undecided, since the lowest states are too close to rank with confidence. DFT often gives a metal weak moments that the real one lacks, so this one's may not be real."]}, "run_times": {"relaxation_and_ground_state": ["The learned potential PET-OMat, first guess at the structure, which DFT may not use (10 atoms): 7 s on 4 vCPUs (Intel Xeon).", "r²SCAN single point, 2 runs (10 atoms): 16 s (240 k-points, light settings) and 26 s (72 k-points, spin-polarised) on 4 vCPUs (Intel Xeon).", "r²SCAN single point, 10 runs: from 8 s (10 atoms, 240 k-points, spin-polarised, light settings) to 86 s (20 atoms, 120 k-points, spin-polarised, light settings) on 16 vCPUs (Intel Xeon), summing to 5.9 min.", "r²SCAN relaxation, 2 runs (10 atoms, 288 k-points, spin-polarised, 6 steps): 45 to 57 s each on 16 vCPUs (Intel Xeon).", "r²SCAN single point with band energies (10 atoms, 675 k-points, bands at 432 k-points, spin-polarised): 54 s on 16 vCPUs (Intel Xeon).", "Together these used 2.3 vCPU-hours."]}}